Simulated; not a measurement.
{"formula": "CoSn2O5", "space_group": "Cmcm", "property": "electronic permittivity and Born charges", "method": {"name": "HSE06 perturbation theory, with the ions held, on the structure from r²SCAN+U (U = 2.3 eV on Co), in its magnetic order and averaged over that order's domains", "program": "dft", "known_error": "In our tests of HSE06 on 15 magnetic insulators, beside four in which it gave no value or didn't finish, the electronic permittivity was typically 6% from the measured one, and no crystal's mean error was much over 10%, except in two compounds of Eu, whose values were 20 and 51% too high."}, "notes": ["The indices and the reflectance, at normal incidence, hold well below the gap and above the vibrations, and the polarisability is by Clausius and Mossotti's relation. A single permittivity is a mean over directions, and the single index and the reflectance follow from the mean electronic permittivity. The principal indices are listed lowest first, and the birefringence is their spread.", "Tensors have x along a and y in the plane of a and b, and a Born tensor is that of the atom at its site's listed position, with a row for each direction of the field. An element's sites are numbered in the structure's order.", "The structure's stability wasn't tested in HSE06.", "The values leave out spin–orbit coupling.", "The remaining notes are on the crystal's structure and ground state.", "In our tests on oxides, the gap in r²SCAN with a U missed measured ones by 0.5 eV on average, and was about as often too wide as too narrow.", "r²SCAN+U can choose the wrong magnetic order, or give one to a crystal that really has none."], "caution": "Some of these results are doubtful; see the notes after them.", "values": {"electronic_permittivity": 3.72, "refractive_index": 1.93, "principal_refractive_indices": [1.888, 1.947, 1.95], "birefringence": 0.062, "reflectance_below_the_gap": 0.101, "electronic_polarisability_Å3_per_formula_unit": 11.9, "electronic_permittivity_tensor": [[3.56, 0, 0], [0, 3.79, 0], [0, 0, 3.8]], "born_charges_e": [{"site": "Co", "mean": 2.17, "tensor": [[1.9, 0, 0], [0, 2.1, 0], [0, 0, 2.5]]}, {"site": "Sn", "mean": 4.1, "tensor": [[4.09, 0, 0], [0, 4.2, 0.15], [0, 0.22, 4.01]]}, {"site": "O1", "mean": -2.11, "tensor": [[-2.08, 0, 0], [0, -1.54, 0], [0, 0, -2.72]]}, {"site": "O2", "mean": -1.93, "tensor": [[-1.11, 0, 0], [0, -2.55, -0.1], [0, -0.29, -2.13]]}, {"site": "O3", "mean": -2.2, "tensor": [[-2.89, 0, 0], [0, -1.93, -0.12], [0, -0.1, -1.77]]}]}, "structure": {"cell": {"a": 3.937, "b": 10.351, "c": 10.255}, "sites": [["Co", "4c", 0, 0.1862, 0.25], ["Sn", "8f", 0, 0.1363, 0.5668], ["O", "4c", 0, 0.777, 0.25], ["O", "8f", 0, 0.0515, 0.1137], ["O", "8f", 0, 0.3059, 0.0628]], "relaxed_in": "r²SCAN+U (U = 2.3 eV on Co)", "starting_structure": "a calculated one from the Open Quantum Materials Database"}, "ground_state": {"method": "r²SCAN+U", "program": "dft", "energy_above_hull_meV_per_atom": 49, "magnetic_order": "antiferromagnetic"}, "notes_on_the_results": {"notes": ["Those differ slightly, which adds to the error of any difference between the runs, and can by itself fail a check.", "The field's first k-mesh was too coarse, so HSE06's response is from a finer one."]}, "run_times": {"this_property": ["HSE06 single point (32 atoms, 12 k-points, spin-polarised): 8.4 min on 16 vCPUs (Intel Xeon).", "HSE06 DFPT permittivity and Born charges with their ground state (32 atoms, 12 k-points, spin-polarised): 41 min on 32 vCPUs (Intel Xeon).", "PBEsol+U single point, 2 runs (32 atoms, 24 k-points, spin-polarised): 23 to 27 s each on 4 vCPUs (AMD EPYC).", "PBEsol+U single point (32 atoms, 108 k-points, spin-polarised): 20 s on 16 vCPUs (AMD EPYC).", "PBEsol+U search for the lowest filling of the orbitals (32 atoms, 6 k-points, spin-polarised, light settings): 59 s on 4 vCPUs (AMD EPYC).", "PBEsol+U single point with band energies, 2 runs (32 atoms, 108 k-points, spin-polarised): 26 s (bands at 20 k-points) and 36 s (bands at 76 k-points) on 16 vCPUs (AMD EPYC).", "HSE06 DFPT permittivity and Born charges with their ground state (32 atoms, 40 k-points, further k-points of its own for the field's response, spin-polarised): 46 min on 32 vCPUs (Intel Xeon).", "Together these used 49 vCPU-hours."]}}